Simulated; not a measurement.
{"material": "amorphous Hf₆₂Ti₂₀La₁₀Nb₈ oxide", "family": "optical oxide films and glasses", "design": {"base": "Hf", "second": "La", "second_percent": 10, "third": "Ti", "third_percent": 20, "fourth": "Nb", "fourth_percent": 8}, "nominal_atomic_percent": {"Hf": 20.74, "La": 3.34, "Nb": 2.68, "O": 66.56, "Ti": 6.69}, "method": "One cell of this glass, which learned potentials quenched from the melt and DFT then relaxed. One cell's values scatter about the glass's. Springs kept the hot anions from pairing. So fast a quench leaves more disorder than a real glass has, and the composition may really crystallise or unmix. VASP then calculated the cells in r²SCAN+rVV10 at one k-point, without spin. A cell counts as relaxed if no force is over 0.15 eV/Å. A learned potential proposes how the ions follow a strain or a field, and directions in which it slides are pinned. That can leave one cell's modulus a fifth too high. The moduli are Voigt's averages, an upper bound. Neighbours are counted within 1.32 times the cation's usual distance to its three nearest anions, and their means are over the cations. The mean bond length averages each kind of bond's median. The formation energy is from the elements' crystals and molecules, whose runs had their own cutoff and k-meshes, with no correction. The electrons' responses are plain r²SCAN's. The spectrum is of independent electrons on a finer mesh, with the empty bands raised by HSE06's shift. Tauc's line is fitted where α is 30,000 to 200,000 per cm, and no gap is given where it ends well below the cells' lowest transitions. The index is at 633 nm, from ε∞ in a finite field, with that spectrum's dispersion.", "check_against_measurements": {"summary": "Against measurements on dense films and bulk glasses of oxides and oxynitrides, this method's mean error, and its root-mean-square error in a change, were: density 1% low and 5% (45 cases); Young's modulus 18% low and 21% (29 cases); index 1% high and 3% (34 cases); dielectric constant κ 3% low and 37% (76 cases); Tauc gap 13% low and 23% (31 cases, and 1 with no value). Over amorphous materials of all sorts, they were 1% high and 2% for 50 bond lengths, and 1% high and 13% for 53 coordination numbers. No formation energy or thermal conductivity was compared.", "properties": {"density": {"bar": "met", "least_change_taken_as_resolved": "12%"}, "Young's modulus": {"bar": "missed, with an error in a change of 21% (23% among films), against a bar of 11% and 64% for predicting no change", "least_change_taken_as_resolved": "26%"}, "refractive index": {"bar": "missed, with an error in a change of 4.1% among films, against a bar of 3.5% and 19% for predicting no change", "least_change_taken_as_resolved": "7%"}, "dielectric constant κ": {"bar": "missed, with an error in a change of 37% (45% among films), against a bar of 15% and 90% for predicting no change", "least_change_taken_as_resolved": "57%"}, "Tauc gap": {"bar": "missed, with an error in a change of 23%, against a bar of 9% and 39% for predicting no change", "least_change_taken_as_resolved": "26%"}, "mean bond length": {"bar": "missed, with an error in a change of 2.7% among films, against a bar of 2% and 22% for predicting no change", "least_change_taken_as_resolved": "4%"}, "mean coordination number": {"bar": "missed, with an error in a change of 13% (15% among films), against a bar of 10% and 69% for predicting no change", "least_change_taken_as_resolved": "17%"}}}, "atoms_in_the_cell": {"Hf": 20, "La": 3, "Nb": 3, "O": 66, "Ti": 7}, "density_g_per_cm3": 6.994, "youngs_modulus_gpa": 97.031, "mean_coordination": 6.03, "mean_bond_length_angstrom": 2.1, "formation_energy_ev_per_atom": -3.528, "static_dielectric_constant": 17.882, "refractive_index": 2.075, "tauc_gap_ev": 4.318, "bulk_modulus_gpa": 90.432, "shear_modulus_gpa": 36.721, "electronic_dielectric_constant": 4.153, "hse06_gap_between_levels_at_gamma_ev": 4.52, "failures": [], "structure_from_the_learned_potential": {"cubic_cell_side_angstrom": 11.044, "positions_angstrom": {"Hf": [[6.649, 10.752, 0.806], [5.897, 1.877, 3.24], [9.311, 10.903, 3.06], [4.095, 1.577, 10.84], [8.707, 2.582, 1.27], [1.331, 6.039, 4.466], [9.668, 0.471, 9.79], [3.8, 4.528, 9.792], [0.233, 2.324, 4.189], [1.173, 5.658, 8.349], [7.201, 7.82, 1.59], [2.174, 7.247, 0.758], [5.976, 1.924, 6.619], [6.118, 4.707, 0.971], [4.414, 9.407, 3.398], [1.449, 0.086, 1.804], [10.361, 8.755, 1.158], [9.895, 8.383, 8.531], [9.538, 5.795, 0.145], [9.435, 8.009, 4.883]], "La": [[2.107, 0.895, 7.699], [3.886, 7.003, 6.498], [0.723, 3.11, 10.401]], "Nb": [[7.663, 5.917, 6.416], [4.576, 9.204, 9.522], [2.737, 3.681, 2.514]], "O": [[9.913, 4.22, 1.267], [10.342, 8.989, 3.305], [8.375, 9.619, 1.552], [1.296, 4.098, 3.714], [8.684, 7.395, 9.74], [10.51, 6.504, 4.405], [1.435, 2.062, 2.413], [6.973, 3.336, 2.16], [9.044, 2.316, 8.552], [0.247, 0.172, 3.928], [0.164, 6.996, 0.436], [5.176, 3.317, 10.87], [6.043, 6.397, 2.416], [9.275, 10.315, 8.033], [0.644, 3.617, 7.851], [6.423, 2.742, 4.951], [10.796, 9.174, 6.025], [3.708, 7.912, 2.112], [2.149, 5.562, 10.335], [3.538, 9.925, 8.254], [7.91, 0.893, 10.88], [7.867, 6.688, 4.73], [6.424, 8.669, 10.883], [3.831, 2.392, 3.527], [10.502, 3.77, 5.374], [3.362, 8.226, 10.454], [1.849, 1.901, 5.377], [8.787, 7.485, 6.948], [8.526, 4.24, 6.96], [2.416, 0.62, 0.181], [4.806, 7.842, 4.478], [5.19, 5.877, 10.399], [5.889, 5.807, 6.38], [6.226, 2.998, 8.27], [1.887, 8.044, 4.379], [7.869, 3.829, 10.678], [10.123, 1.38, 6.113], [1.486, 6.112, 6.415], [4.125, 1.33, 6.442], [5.153, 1.009, 1.461], [3.189, 2.55, 9.238], [1.368, 9.049, 1.328], [2.35, 5.831, 2.278], [9.623, 1.947, 3.027], [10.536, 5.091, 9.582], [0.392, 1.032, 9.1], [8.543, 10.085, 4.829], [5.568, 7.921, 8.485], [2.373, 10.44, 5.749], [2.751, 10.623, 3.278], [6.016, 9.401, 2.31], [3.488, 5.643, 4.606], [3.282, 5.316, 8.068], [0.584, 7.534, 8.541], [7.415, 6.165, 0.316], [4.489, 4.567, 2.263], [7.489, 0.778, 2.489], [7.298, 0.52, 6.763], [7.288, 5.604, 8.575], [10.175, 1.871, 0.123], [9.1, 7.2, 1.734], [2.778, 3.364, 0.65], [5.088, 0.192, 4.254], [10.558, 10.85, 1.43], [5.197, 10.964, 10.21], [10.15, 9.558, 10.255]], "Ti": [[6.748, 6.92, 9.667], [1.046, 9.613, 4.781], [10.149, 3.133, 6.971], [8.947, 11.023, 6.379], [4.252, 6.394, 3.121], [7.79, 3.657, 8.838], [3.265, 0.904, 4.789]]}}, "structure_relaxed_by_dft": {"cubic_cell_side_angstrom": 11.033, "positions_angstrom": {"Hf": [[6.638, 10.743, 0.808], [5.903, 1.876, 3.236], [9.287, 10.876, 3.061], [4.081, 1.578, 10.846], [8.728, 2.594, 1.279], [1.317, 6.021, 4.454], [9.652, 0.479, 9.787], [3.813, 4.517, 9.779], [0.232, 2.312, 4.188], [1.18, 5.657, 8.344], [7.19, 7.813, 1.588], [2.162, 7.232, 0.75], [5.961, 1.986, 6.621], [6.119, 4.702, 0.972], [4.405, 9.393, 3.388], [1.43, 0.073, 1.797], [10.343, 8.742, 1.145], [9.898, 8.391, 8.511], [9.519, 5.791, 0.132], [9.415, 7.989, 4.891]], "La": [[2.118, 0.915, 7.688], [3.876, 6.99, 6.483], [0.719, 3.107, 10.384]], "Nb": [[7.657, 5.894, 6.419], [4.571, 9.196, 9.506], [2.732, 3.668, 2.519]], "O": [[9.94, 4.216, 1.249], [10.309, 8.97, 3.306], [8.36, 9.599, 1.552], [1.278, 4.086, 3.702], [8.682, 7.411, 9.732], [10.482, 6.483, 4.402], [1.427, 2.05, 2.419], [6.969, 3.315, 2.146], [9.032, 2.311, 8.56], [0.251, 0.154, 3.914], [0.164, 6.985, 0.424], [5.174, 3.309, 10.871], [6.04, 6.382, 2.411], [9.221, 10.305, 8.035], [0.655, 3.615, 7.852], [6.42, 2.775, 4.94], [10.792, 9.146, 6.039], [3.705, 7.9, 2.104], [2.146, 5.536, 10.326], [3.534, 9.92, 8.236], [7.906, 0.902, 10.884], [7.835, 6.693, 4.74], [6.416, 8.668, 10.86], [3.829, 2.398, 3.526], [10.505, 3.766, 5.38], [3.353, 8.208, 10.436], [1.848, 1.888, 5.375], [8.797, 7.464, 6.949], [8.517, 4.207, 6.95], [2.387, 0.624, 0.173], [4.801, 7.834, 4.477], [5.205, 5.866, 10.377], [5.884, 5.776, 6.394], [6.206, 3.046, 8.286], [1.884, 8.03, 4.356], [7.884, 3.855, 10.687], [10.119, 1.371, 6.106], [1.493, 6.093, 6.401], [4.133, 1.348, 6.424], [5.138, 1.012, 1.47], [3.198, 2.548, 9.223], [1.365, 9.033, 1.339], [2.332, 5.82, 2.273], [9.61, 1.934, 3.031], [10.511, 5.097, 9.549], [0.37, 1.035, 9.058], [8.54, 10.075, 4.852], [5.578, 7.919, 8.469], [2.39, 10.416, 5.723], [2.769, 10.633, 3.246], [6.002, 9.387, 2.296], [3.476, 5.613, 4.582], [3.288, 5.339, 8.068], [0.602, 7.538, 8.531], [7.408, 6.174, 0.313], [4.478, 4.569, 2.237], [7.469, 0.754, 2.507], [7.276, 0.574, 6.764], [7.318, 5.605, 8.566], [10.189, 1.847, 0.145], [9.093, 7.184, 1.722], [2.78, 3.342, 0.655], [5.084, 0.193, 4.245], [10.525, 10.829, 1.434], [5.182, 10.95, 10.213], [10.157, 9.555, 10.235]], "Ti": [[6.752, 6.933, 9.658], [1.033, 9.587, 4.781], [10.147, 3.119, 6.974], [8.912, 11.032, 6.389], [4.251, 6.383, 3.111], [7.791, 3.675, 8.844], [3.27, 0.89, 4.775]]}}, "run_times": ["melt and quench on the learned potential PET-MAD-S 1.6 (with VASP's single points, to correct its pressure), 6 runs (99 to 102 atoms): 7,297 to 9,188 s each on 4 vCPUs (AMD EPYC).", "r²SCAN+rVV10 relaxation in VASP, 6 runs (99 to 102 atoms): 855 to 5,421 s each on 16 vCPUs (AMD EPYC, Intel Xeon).", "r²SCAN response to a field in VASP, 4 runs (99 to 102 atoms): 3,549 to 6,876 s each on 16 vCPUs (AMD EPYC).", "r²SCAN+rVV10 force constants in VASP, 4 runs (99 to 102 atoms): 1,127 to 1,415 s each on 16 vCPUs (AMD EPYC).", "r²SCAN+rVV10 elastic constants in VASP, 6 runs (99 to 102 atoms): 1,978 to 4,944 s each on 16 vCPUs (AMD EPYC, Intel Xeon).", "HSE06 levels in VASP, 4 runs (99 to 102 atoms): 301 to 1,466 s each on 16 vCPUs (AMD EPYC).", "r²SCAN optical spectrum in VASP, 4 runs (99 to 102 atoms): 646 to 1,544 s each on 16 vCPUs (AMD EPYC, Intel Xeon).", "r²SCAN response to a field in VASP (again, by damped steps, as the Born charges had missed their sum rule) (99 atoms): 5,058 s on 16 vCPUs (AMD EPYC)."]}